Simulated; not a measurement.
{"formula": "LiGeBO4", "space_group": "I-4", "property": "lattice thermal conductivity", "of": {"temperature_K": 600}, "method": {"name": "the phonons' Boltzmann equation with three-phonon, four-phonon and isotope scattering, and wave-like tunnelling between branches, on forces from r²SCAN", "program": "The DFT code, phono3py 4.13 and FourPhonon 1.3, with our own scripts for the force constants", "known_error": "In our test of r²SCAN near 300 K on 44 crystals that are bonded in three dimensions, it lay typically 13% above single crystals' measured values and 50% above polycrystals', and one in ten was off by a factor of 2."}, "notes": ["The conductivity is a mean over directions, for the perfect lattice as it is at 0 K, whether or not that survives to this temperature.", "The force constants were fitted to the forces in 206 randomly displaced supercells, with Born charges found by perturbation theory with r²SCAN.", "The strongest bonds set the cubic forces' share, which says little of a loosely held atom.", "The carriers' medians are weighted by the heat that each mode carries, and that of the free path needn't be the product of the other two. These medians follow whichever modes still carry the heat, so more scattering can raise them.", "Branches are counted from the lowest at each wavevector.", "The phonons' mesh has 1,694 wavevectors, and a listed mode's share of the heat is that of all its equivalent wavevectors together. The modes nearest Γ also stand for the longer waves that the mesh misses, so their shares, and those of the lowest frequencies, depend on the mesh.", "Tunnelling between branches is in the conductivity, and is left out of the shares of the heat and of the medians.", "Wavevectors q are in the reciprocal axes of the conventional cell.", "The remaining notes are on the crystal's structure and ground state.", "The gap in r²SCAN is typically 20 to 30% too narrow, by our tests."], "structure": {"cell": {"a": 4.496, "c": 6.909}, "sites": [["Li", "2a", 0, 0, 0], ["Ge", "2b", 0, 0, 0.5], ["B", "2c", 0, 0.5, 0.25], ["O", "8g", 0.1706, 0.287, 0.3679]], "relaxed_in": "r²SCAN", "starting_structure": "a measured one from the Crystallography Open Database"}, "values": {"conductivity_W_per_m_K": 9.2, "conductivity_by_axis_W_per_m_K": {"a": 9.3, "b": 9.3, "c": 9.2}, "isotopically_pure_conductivity_W_per_m_K": 9.4, "conductivity_in_100_nm_grains_W_per_m_K": 6.4, "conductivity_by_axis_within_one_100_nm_grain_W_per_m_K": {"a": 6.6, "b": 6.6, "c": 6.0}, "frequency_below_which_heat_is_carried_in_100_nm_grains_cm-1": {"50%": 111, "90%": 253}, "percent_of_heat_by_the_lowest_three_branches_in_100_nm_grains": 88, "lattice_thermal_diffusivity_mm2_per_s": 2.6, "isochoric_heat_capacity_MJ_per_m3_K": 3.55, "heat_carriers": {"median_free_path_nm": 27, "median_speed_km_per_s": 3.8, "median_lifetime_ps": 6.6, "percent_of_heat_capacity_that_carries_half_the_heat": 1.0}, "frequency_below_which_heat_is_carried_cm-1": {"50%": 87, "90%": 185}, "percent_of_heat_by_frequency_cm-1": {"0 to 50": 23, "50 to 100": 33, "100 to 150": 28, "150 to 200": 8, "200 to 250": 1, "250 to 300": 2, "300 to 350": 2, "over 350": 4}, "percent_of_heat_by_branch": {"1": 36, "2": 33, "3": 23, "4": 1, "5": 1, "6": 1, "7 to 21": 5}, "modes_that_carry_the_most_heat": [{"branch": 1, "at": "q = (1/11, 0, 1/7)", "equivalent_wavevectors": 8, "frequency_cm-1": 33, "speed_km_per_s": 3.3, "lifetime_ps": 53, "percent_of_heat": 2.9}, {"branch": 3, "at": "q = (1/11, 0, 1/7)", "equivalent_wavevectors": 8, "frequency_cm-1": 70, "speed_km_per_s": 7.1, "lifetime_ps": 12, "percent_of_heat": 2.9}, {"branch": 2, "at": "q = (1/11, 0, 0)", "equivalent_wavevectors": 4, "frequency_cm-1": 31, "speed_km_per_s": 4.5, "lifetime_ps": 46, "percent_of_heat": 2.7}, {"branch": 2, "at": "q = (1/11, 1/11, 1/7)", "equivalent_wavevectors": 8, "frequency_cm-1": 51, "speed_km_per_s": 4.4, "lifetime_ps": 31, "percent_of_heat": 2.6}, {"branch": 3, "at": "q = (0, 0, 1/7)", "equivalent_wavevectors": 2, "frequency_cm-1": 45, "speed_km_per_s": 6.5, "lifetime_ps": 42, "percent_of_heat": 2.6}, {"branch": 1, "at": "q = (1/11, 0, 0)", "equivalent_wavevectors": 4, "frequency_cm-1": 24, "speed_km_per_s": 3.7, "lifetime_ps": 61, "percent_of_heat": 2.5}, {"branch": 3, "at": "q = (1/11, 0, 0)", "equivalent_wavevectors": 4, "frequency_cm-1": 47, "speed_km_per_s": 6.8, "lifetime_ps": 18, "percent_of_heat": 2.4}, {"branch": 2, "at": "q = (1/11, 0, 1/7)", "equivalent_wavevectors": 8, "frequency_cm-1": 45, "speed_km_per_s": 4.5, "lifetime_ps": 20, "percent_of_heat": 2.0}], "heat_capacity_weighted_anharmonic_linewidth_percent_of_frequency": 2.1, "cubic_forces_at_classical_thermal_displacements_percent_of_harmonic": 19, "four_phonon_percent_of_heat_carrying_phonons_scattering": 9, "tunnelling_percent_of_conductivity": 3}, "ground_state": {"method": "r²SCAN", "program": "dft", "energy_above_hull_meV_per_atom": 0, "magnetic_order": "none"}, "notes_on_the_results": {"notes": ["The conductivity would be 10% higher without four-phonon scattering, and unchanged in the relaxation-time approximation.", "Our own correction for the longest sound waves, which phono3py's mesh samples poorly, gives 11% of the conductivity.", "The grains' walls are taken to scatter every phonon. The conductivity in grains includes 0.31 W/(m K) of tunnelling, which was calculated again with the walls' scattering added to the modes' widths. The values by axis within one grain include tunnelling.", "Tunnelling isn't calculated again for the mean values without four-phonon scattering and with one isotope of each element, but is held at 0.31 W/(m K).", "By the fitted force constants, the lowest optical mode at Γ is 243 cm⁻¹, with 90% of its kinetic energy on O; and the lowest mode of the waves that double the cell, at q = (1/2, 0, 1/2), is 95 cm⁻¹, with 51% of its kinetic energy on Ge and 39% on O. A mode can be low because its atoms are heavy, so these shares needn't show which atom is held most loosely.", "A separate calculation of its harmonic spectrum, by frozen waves, found no imaginary mode at its own wavevectors."]}, "run_times": {"this_property": ["Drawing of randomly displaced supercells: 1 s on 4 vCPUs (Intel Xeon).", "r²SCAN single point, 210 runs: from 6 s (21 atoms, 12 k-points) to 17 s (35 atoms, 9 k-points) on 4 vCPUs (AMD EPYC), summing to 31 min.", "r²SCAN DFPT permittivity and Born charges with their ground state (7 atoms, 5×5×5 k-mesh, further k-points of its own for the field's response): 9 s on 4 vCPUs (AMD EPYC).", "phono3py and FourPhonon, phonon Boltzmann transport with three-phonon scattering and randomly sampled four-phonon processes, after a fit of force constants to given forces (7 atoms, 1,694 three-phonon q-points): 5.3 min on 16 vCPUs (AMD EPYC).", "Together these used 3.5 vCPU-hours."]}}